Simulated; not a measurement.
{"formula": "La5Ni2Ag", "space_group": "I4/mcm", "property": "orbital make-up of the electronic states", "method": {"name": "r²SCAN, with Löwdin's projections of the states", "program": "our DFT code", "known_error": "In our tests on 61 crystals, our DFT code and VASP agreed within 0.05 eV on a centre and 1 point on a share nine times in ten, but another choice of orbitals often changes a share by 10 to 60% of itself, and typically moves a centre by 0.1 eV, or by 0.3 for an early metal's d and 0.7 for a metal's p."}, "notes": ["Our DFT code projects the states on free atoms' orbitals, made orthogonal by Löwdin's method, and our own script averages over energy, so counts and shares are approximate.", "A shell's centre is the mean energy of the middle 80% of its filled states, over all its element's atoms, and its marks are the means around their 10% and 90% points. Its count includes its share of the bonds, so a formally empty shell has one too.", "Energies are from the Fermi level, and states are counted down to −12 eV, or −17 for La 5d. A shell may have gaps between its marks, so its centre is a mean and needn't be a level. Weight in a distant band can pull a mark far out, and the centre too.", "Densities of states are of both spins, and are converged to about 5%, except beside narrow peaks and in dips. Those at the Fermi level are averaged over about 0.1 eV, so beside a steep edge they take in its tail.", "The rest of the states lies in shells that aren't named, such as most elements' outer s, or in no orbital, as between the atoms. Most metals' empty p shells aren't projected on, so their neighbours' counts and shares take in part of that weight.", "The d shell of La is wide enough to take in part of the neighbours' states, so its weight in the filled states and at the Fermi level can be too high.", "The f shell of La is empty in the free atom, so its count is mixed in from other states, and its weight in the filled states and at the Fermi level depends much on the projection."], "caution": "The crystal's structure or ground state is in some doubt; see the notes after the results.", "values": {"filled_shells": {"La 5d": {"electrons_per_atom": 2.3, "centre_eV": -1.5, "lower_mark_eV": -3.5, "upper_mark_eV": -0.2}, "La 4f": {"electrons_per_atom": 0.2, "centre_eV": -1.28, "lower_mark_eV": -3.0, "upper_mark_eV": -0.2}, "Ni 3d": {"electrons_per_atom": 8.8, "centre_eV": -1.97, "lower_mark_eV": -2.4, "upper_mark_eV": -1.3}, "Ag 4d": {"electrons_per_atom": 9.7, "centre_eV": -5.0, "lower_mark_eV": -5.1, "upper_mark_eV": -4.9}}, "states_at_the_fermi_level_per_eV_per_atom": 0.93, "mean_states_per_eV_per_atom_in_ranges_from_the_fermi_level": {"−1.5 to 0 eV": 0.86, "−0.3 to 0 eV": 1.09, "0 to 0.3 eV": 0.96, "0 to 1.5 eV": 1.39}, "shares_at_the_fermi_level_percent": {"La 5d": 70, "Ni 3d": 8, "La 4f": 7, "Ag 4d": 1, "the rest": 14}, "states_at_the_fermi_level_per_eV_per_atom_of_its_element": {"La 5d": 1.04, "La 4f": 0.11, "Ni 3d": 0.31, "Ag 4d": 0.056}}, "structure": {"cell": {"a": 8.063, "c": 13.531}, "sites": [["La", "4c", 0, 0, 0], ["La", "16l", 0.1589, 0.6589, 0.1367], ["Ni", "8h", 0.3805, 0.8805, 0], ["Ag", "4a", 0, 0, 0.25]], "relaxed_in": "r²SCAN", "starting_structure": "a calculated one from the Alexandria database"}, "ground_state": {"method": "r²SCAN", "program": "our DFT code", "energy_above_hull_meV_per_atom": 27, "magnetic_order": "ferromagnetic"}, "notes_on_the_results": {"notes": ["Within 1.5 eV of the Fermi level the density of states, per eV and atom and averaged over about 0.1 eV, is highest (1.80) at +0.75 eV. Within 1.5 eV of the Fermi level it is lowest (0.52) at −1.30 eV.", "The remaining notes are on the crystal's structure and ground state.", "DFT often gives a metal weak moments that the real one lacks, so this one's may not be real."]}, "run_times": {"this_property": ["Our DFT code, r²SCAN single point with density of states (16 atoms, 6×6×6 k-mesh, 10×10×10 k-mesh for the density of states, spin-polarised): 91 s on 16 vCPUs (AMD EPYC)."]}}